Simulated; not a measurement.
{"formula": "K3GaTe3", "space_group": "P2_1/c", "property": "band gap under pressure", "method": {"name": "r²SCAN+rVV10, from cells of slightly less and more volume with the shape and atoms relaxed, at 0 K", "program": "dft", "known_error": "In our tests of r²SCAN on nine mostly stiff crystals without moments, the gap's dE/d ln V was on average 1.0 eV from the measured one and its dE/dP 7 meV per GPa, though a soft crystal's error per GPa can be many times that."}, "notes": ["The slopes leave out spin–orbit coupling, which can change them.", "The remaining notes are on the crystal's structure and ground state.", "The gap in r²SCAN+rVV10 is typically 20 to 30% too narrow, by our tests.", "With spin–orbit coupling a gap in r²SCAN+rVV10 is usually too narrow, so it needn't be nearer the real one than the gap without."], "caution": "Some of these results are doubtful; see the notes after them.", "values": {"gap_slope_with_pressure_meV_per_GPa": -42.6, "gap_slope_with_log_volume_eV": 0.6, "least_direct_gap_slope_with_log_volume_eV": 1.94, "hydrostatic_bulk_modulus_GPa": 14.1}, "structure": {"cell": {"a": 8.566, "b": 13.507, "c": 11.19, "beta": 127.26}, "sites": [["K", "4e", 0.1214, 0.1876, 0.4106], ["K", "4e", 0.3357, 0.5948, 0.1012], ["K", "4e", 0.3585, 0.6117, 0.5241], ["Ga", "4e", 0.066, 0.5659, 0.6664], ["Te", "4e", 0.1354, 0.0596, 0.7309], ["Te", "4e", 0.1656, 0.1116, 0.13], ["Te", "4e", 0.3604, 0.6888, 0.8177]], "relaxed_in": "r²SCAN+rVV10", "starting_structure": "a calculated one from the Materials Project"}, "ground_state": {"method": "r²SCAN+rVV10", "program": "dft", "energy_above_hull_meV_per_atom": 5, "band_gap_eV": 1.84, "band_gap_with_spin_orbit_eV": 1.71, "magnetic_order": "none"}, "notes_on_the_results": {"notes": ["With 2% less and more volume (steps of 0.02 in ln V), and the shape and atoms relaxed, the pressure changes by +0.30 and −0.26 GPa, which is a bulk modulus of 14.1 GPa. Each 1% of volume changes a by 0.31%, b by 0.61% and c by 0.11%, and the angles too.", "The r²SCAN+rVV10 gap changes by −13 meV when squeezed and by +11 meV when stretched, so dE/d ln V is 0.60 eV and dE/dP is −42.6 meV per GPa.", "The least direct gap changes by −41 meV when squeezed and by +36 meV when stretched, so its dE/d ln V is 1.94 eV and its dE/dP is −137.4 meV per GPa.", "Its elastic constants didn't settle whether the structure is mechanically stable, and these results are for it with its symmetry kept.", "A slope of under 1 eV in the volume is within the method's error, so even its sign is unsure.", "The remaining notes are on the crystal's structure and ground state.", "The crystal lies 5 meV per atom above another structure of this formula, one from Alexandria in space group Cmce.", "The ground state's band edges weren't searched for again with spin–orbit coupling, so its gap with that may be too wide."]}, "run_times": {"this_property": ["r²SCAN+rVV10 relaxation in a fixed cell, 9 runs (28 atoms, 48 k-points): from 41 s (1 step) to 2.6 min (4 steps) on 16 vCPUs, summing to 14 min.", "r²SCAN+rVV10 single point with band energies, 3 runs (28 atoms): from 22 s (12 k-points, bands at 24 k-points) to 25 s (12 k-points, bands at 23 k-points) on 16 vCPUs, summing to 71 s.", "Together these used 4.0 vCPU-hours."]}}